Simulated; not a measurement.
{"formula": "Rh2S2BrCl", "space_group": "Cm", "property": "band gap", "method": {"name": "HSE06, without phonons or spin–orbit coupling, but for the values that name the coupling", "program": "dft", "known_error": "In our tests on 13 compounds of Ru, Rh or Os without moments, to which it gave under 2.3 eV, HSE06's gap was always wider than the measured one, by 0.35 eV on average."}, "notes": ["Coordinates of k are in the reciprocal axes of the conventional cell."], "structure": {"cell": {"a": 12.826, "b": 3.413, "c": 6.298, "beta": 117.64}, "sites": [["Rh", "2a", 0, 0, 0], ["Rh", "2a", 0.4948, 0, 0.4653], ["S", "2a", 0.5999, 0, 0.2554], ["S", "2a", 0.8924, 0, 0.2093], ["Br", "2a", 0.1316, 0, 0.7887], ["Cl", "2a", 0.3775, 0, 0.69]], "relaxed_in": "r²SCAN+rVV10", "starting_structure": "a calculated one from the Open Quantum Materials Database"}, "values": {"band_gap_eV": 1.91, "gap_type": "direct", "valence_top_at": "zone-boundary point k = (1, 0, −0.5)", "conduction_bottom_at": "zone-boundary point k = (1, 0, −0.5)", "least_direct_gap_eV": 1.91, "band_gap_with_spin_orbit_eV": 1.9}, "ground_state": {"method": "r²SCAN+rVV10", "program": "dft", "energy_above_hull_meV_per_atom": 27, "band_gap_eV": 0.95, "magnetic_order": "none"}, "notes_on_the_results": {"notes": ["The gap with spin–orbit coupling is HSE06's, less the 0.01 eV that the coupling takes from the gap in r²SCAN on this structure."]}, "run_times": {"this_property": ["HSE06 single point with band energies (6 atoms, 135 k-points, bands at 8 k-points): 21 s on 16 vCPUs (Intel Xeon).", "r²SCAN single point, 2 runs (6 atoms): 7 s (80 k-points) and 17 s (324 k-points) on 4 vCPUs (Intel Xeon).", "r²SCAN single point with band energies, 2 runs (6 atoms, 80 k-points): 16 s (bands at 159 k-points) and 16 s (bands at 29 k-points) on 4 vCPUs (Intel Xeon).", "r²SCAN+SOC single point with band energies (6 atoms, 80 k-points, with a search for the band edges over many further k-points): 17 s on 16 vCPUs (Intel Xeon).", "Together these used 14 vCPU-minutes.", "Of these, the runs added for a study of the band edges with spin–orbit coupling (methods run: r²SCAN, r²SCAN+SOC) used 8.3 vCPU-minutes.", "A calculation may also rest on runs that weren't added for it."]}}